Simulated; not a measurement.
{"series": "AlBrCl*, on the clean faces of conductors", "what_changes": "the face", "about": "These values are gathered from the members' own records, and the series may have further members that aren't given here. A pair of members is compared in the methods that have both. The methods disagree on it if two put it in opposite orders, each by more than any stated margin, and it's otherwise too close to tell if one is within that margin. Signs are counted likewise. A percentage is null where the mean size is within the margin. Agreement between methods doesn't show that they're right.", "quantities": [{"quantity": "the energy of Al(solid) + HBr(g) + HCl(g) → AlBrCl* + H2(g), in eV", "methods_and_checks": ["Plane-wave PAW DFT. rev-vdW-DF2 made the structures and vibrations, from starts that learned potentials proposed, and r²SCAN+rVV10, optB88-vdW and RPBE are single points on those structures. optB88-vdW is close kin to rev-vdW-DF2, so their agreement shows little, and RPBE has no dispersion, so it binds large fragments too weakly. A star marks what is adsorbed. Each fragment is alone in its cell on a clean face, where a film that grows is crowded and rough. Energies are electronic, with no zero-point energy unless they say so. Against 9 binding energies of H, O and small molecules on Ru, Rh and Ir, derived from measurements, the mean absolute error was 0.33 eV (29% of the mean size) in rev-vdW-DF2, 0.49 (43%) in r²SCAN+rVV10, 0.33 (29%) in optB88-vdW and 0.29 (25%) in RPBE. In rev-vdW-DF2, all of them were too strong. RPBE's error is mostly that of NH₃ and two alkanes, which it binds too weakly or not at all. In rev-vdW-DF2, 7 differences between them of over 0.2 eV (0.61 on average) were 25% off, and 100% had the right sign. So rev-vdW-DF2 missed our pass mark (0.2 eV and 25%, with differences under 50% off and 85% right in sign). Trends between faces are barely tested. No measured case had a halogen, a precursor or a large ligand, or was on Mo or a compound. In all 26 whole reactions that were checked against tabulated enthalpies (of metal halides, carbonyls and RuO₄), all four methods put the way from the gaseous precursor to the film too far uphill, by a mean 1.6 to 1.9 eV a molecule (47% to 57% of the mean size). Their spread doesn't show this error, and how it's shared among the steps is unknown."], "members": [{"member": "Al₃Sc(111)", "rev-vdW-DF2": -3.33, "r²SCAN+rVV10": -3.46, "optB88-vdW": -3.56, "RPBE": -2.73}, {"member": "Al₃Ta(110)", "rev-vdW-DF2": -3.29, "r²SCAN+rVV10": -3.43, "optB88-vdW": -3.46, "RPBE": -2.67}, {"member": "Al₃Ti(110)", "rev-vdW-DF2": -3.52, "r²SCAN+rVV10": -3.64, "optB88-vdW": -3.68, "RPBE": -2.9}, {"member": "D0₂₃-ZrAl₃(110)", "rev-vdW-DF2": -3.48, "r²SCAN+rVV10": -3.58, "optB88-vdW": -3.64, "RPBE": -2.89}, {"member": "γ-TiAl(110)", "rev-vdW-DF2": -3.58, "r²SCAN+rVV10": -3.76, "optB88-vdW": -3.76, "RPBE": -3.0}], "agreement": {"margin": 0.05, "all methods but RPBE": {"on_each_member's_sign": {"agree": 5, "disagree": 0}, "on_each_pair's_order": {"agree": 8, "disagree": 0, "too_close_to_tell": 2}}, "all methods": {"on_each_member's_sign": {"agree": 5, "disagree": 0}, "on_each_pair's_order": {"agree": 8, "disagree": 0, "too_close_to_tell": 2}}, "r²SCAN+rVV10 against rev-vdW-DF2": {"on_each_member's_sign": {"agree": 5, "disagree": 0}, "on_each_pair's_order": {"agree": 8, "disagree": 0, "too_close_to_tell": 2}, "mean_difference": -0.134, "mean_absolute_difference_as_percent_of_the_mean_size": 3.9, "mean_absolute_difference_in_changes_between_members_as_percent_of_their_mean_size": 23.4}, "optB88-vdW against rev-vdW-DF2": {"on_each_member's_sign": {"agree": 5, "disagree": 0}, "on_each_pair's_order": {"agree": 8, "disagree": 0, "too_close_to_tell": 2}, "mean_difference": -0.18, "mean_absolute_difference_as_percent_of_the_mean_size": 5.2, "mean_absolute_difference_in_changes_between_members_as_percent_of_their_mean_size": 20.8}, "RPBE against rev-vdW-DF2": {"on_each_member's_sign": {"agree": 5, "disagree": 0}, "on_each_pair's_order": {"agree": 8, "disagree": 0, "too_close_to_tell": 2}, "mean_difference": 0.602, "mean_absolute_difference_as_percent_of_the_mean_size": 17.5, "mean_absolute_difference_in_changes_between_members_as_percent_of_their_mean_size": 14.3}}}]}